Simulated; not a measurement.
{"formula": "Gd6MnSi2S14", "space_group": "P3", "property": "electric field gradients and quadrupole couplings", "method": {"name": "r²SCAN", "program": "dft", "known_error": "In our tests on 74 crystals, none a known magnet or with a U, 83 quadrupole couplings lay typically 10% from the measured ones, but small ones can be far off, and in four salts with nearly degenerate d orbitals Fe's Mössbauer splittings were mostly 1.6 to 3 times too large."}, "notes": ["The gradients are for atoms at rest. Vzz is the tensor's principal value of largest size. A coupling is the size of eQVzz/h, for the isotope's tabulated quadrupole moment Q (Stone, IAEA, INDC(NDS)-0833, 2021). A site's number counts its element's sites in the structure's order.", "Spin–orbit coupling is left out, which can move the gradients at and beside Gd. In our tests it moved some heavy elements' by next to nothing, and Bi's in Bi₂Se₃ by over half.", "The gradient at Gd1 and Gd2 is less sure than the known error says: in our tests on three metals, Gd's was 0.4 to 1.6 times the measured one.", "The gradients are those of the magnetic state, whose order, uneven filling of the orbitals or slight distortion can give a site a gradient or an asymmetry that the structure's symmetry forbids. Where it makes a site's atoms differ, the largest is given. An NQR line leaves out the hyperfine field of that order, which would split it.", "The remaining notes are on the crystal's structure and ground state.", "r²SCAN can choose the wrong magnetic order, or give one to a crystal that really has none."], "caution": "Some of these results are doubtful; see the notes after them.", "structure": {"cell": {"a": 9.972, "c": 5.673}, "sites": [["Gd", "3d", 0.1271, 0.3571, 0], ["Gd", "3d", 0.3579, 0.2312, 0.5055], ["Mn", "1a", 0, 0, 0.2742], ["Si", "1b", "1/3", "2/3", 0.4114], ["Si", "1c", "2/3", "1/3", 0.919], ["S", "1b", "1/3", "2/3", 0.7807], ["S", "1c", "2/3", "1/3", 0.2876], ["S", "3d", 0.0876, 0.2483, 0.5186], ["S", "3d", 0.1086, 0.5861, 0.2658], ["S", "3d", 0.2482, 0.1586, 0.0357], ["S", "3d", 0.522, 0.109, 0.7717]], "relaxed_in": "r²SCAN", "starting_structure": "a guess, made by putting other elements into another crystal's structure, and relaxing or resizing it with learned potentials"}, "values": {"sites": {"Gd1": {"Vzz_1e21_V_per_m2": -9.9, "asymmetry": 0.89, "isotope": "155Gd", "quadrupole_coupling_size_MHz": 304, "highest_NQR_line_MHz": 171}, "Gd2": {"Vzz_1e21_V_per_m2": -11.6, "asymmetry": 0.78, "isotope": "155Gd", "quadrupole_coupling_size_MHz": 357, "highest_NQR_line_MHz": 196}, "Mn": {"Vzz_1e21_V_per_m2": -0.16, "asymmetry": 0.0, "Vzz_axis": "along c", "isotope": "55Mn", "quadrupole_coupling_size_MHz": 1.27, "highest_NQR_line_MHz": 0.382}, "Si1": {"Vzz_1e21_V_per_m2": -0.88, "asymmetry": 0.0}, "Si2": {"Vzz_1e21_V_per_m2": -1.11, "asymmetry": 0.0}, "S1": {"Vzz_1e21_V_per_m2": 9.0, "asymmetry": 0.0, "isotope": "33S", "quadrupole_coupling_size_MHz": 15.1, "highest_NQR_line_MHz": 7.55}, "S2": {"Vzz_1e21_V_per_m2": 9.3, "asymmetry": 0.0, "isotope": "33S", "quadrupole_coupling_size_MHz": 15.6, "highest_NQR_line_MHz": 7.8}, "S3": {"Vzz_1e21_V_per_m2": 3.08, "asymmetry": 0.68, "isotope": "33S", "quadrupole_coupling_size_MHz": 5.18, "highest_NQR_line_MHz": 2.78}, "S4": {"Vzz_1e21_V_per_m2": 9.74, "asymmetry": 0.12, "isotope": "33S", "quadrupole_coupling_size_MHz": 16.3, "highest_NQR_line_MHz": 8.19}, "S5": {"Vzz_1e21_V_per_m2": 2.53, "asymmetry": 0.72, "isotope": "33S", "quadrupole_coupling_size_MHz": 4.25, "highest_NQR_line_MHz": 2.3}, "S6": {"Vzz_1e21_V_per_m2": 9.79, "asymmetry": 0.17, "isotope": "33S", "quadrupole_coupling_size_MHz": 16.4, "highest_NQR_line_MHz": 8.25}}}, "ground_state": {"method": "r²SCAN", "program": "dft", "energy_above_hull_meV_per_atom": 0, "magnetic_order": "antiferromagnetic"}, "notes_on_the_results": {"notes": ["By Löwdin's projections, Mn's d orbitals hold 5.37 electrons, and dxy + dx²−y² − (dxz + dyz)/2 − dz² is −0.01, with z along the axis of Vzz. These counts move charge from anions to cations, so they compare only between sites with like neighbours, and to about 0.03 electron. A positive imbalance makes Vzz more positive, but uneven p orbitals, which aren't counted, often outweigh it.", "Where the asymmetry is near 1, Vzz's sign and axis say little.", "The remaining notes are on the crystal's structure and ground state.", "Without a U, the gap in r²SCAN of a compound with moments on an open d shell can be several times too narrow."]}, "run_times": {"this_property": ["r²SCAN single point with electric field gradients (46 atoms, 4×4×4 k-mesh, spin-polarised): 3.4 min on 16 vCPUs (Intel Xeon).", "r²SCAN single point (46 atoms, 4×4×4 k-mesh, spin-polarised): 3.9 min on 16 vCPUs (Intel Xeon).", "Together these used 1.9 vCPU-hours."]}}